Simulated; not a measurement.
{"formula": "Cs2U3MoO12", "space_group": "R-3m", "property": "orbital make-up of the electronic states", "method": {"name": "r²SCAN+U (U = 1 eV on uranium and 2.7 eV on Mo), with Löwdin's projections of the states", "program": "dft", "known_error": "We haven't tested it with a U on an f shell, and without a U another choice of orbitals often changes a share by 10 to 60% of itself, and typically moves a centre by 0.1 eV, or by 0.3 for an early metal's d and 0.7 for a metal's p."}, "notes": ["The DFT code projects the states on free atoms' orbitals, made orthogonal by Löwdin's method, and our own script averages over energy, so counts and shares are approximate.", "A shell's centre is the mean energy of the middle 80% of its filled states, over all its element's atoms, and its marks are the means around their 10% and 90% points. Its count includes its share of the bonds, so a formally empty shell has one too.", "What a shell has below the lowest energy that is counted, as in the 2s bands of N, O and F, is left out, so its count can be short.", "Energies are from the valence-band top, and states are counted down to −12 eV, or −17 for Cs 5p. A shell may have gaps between its marks, so its centre is a mean and needn't be a level. Weight in a distant band can pull a mark far out, and the centre too.", "The U lowers the filled states of the shell that it acts on and raises the empty ones, so these figures depend on its size.", "In reality the 5f states of U are much changed by spin–orbit coupling and by correlation, which are left out, so their figures are only a rough guide.", "The shares of the highest filled and the lowest empty state are means over any states that are degenerate with them. Those within 0.3 eV can differ, since a flatter band nearby can outweigh that state.", "The rest of the states lies in shells that aren't named, such as most elements' outer s, or in no orbital, as between the atoms. Most metals' empty p shells aren't projected on, so their neighbours' counts and shares take in part of that weight.", "The empty d shell of Cs isn't projected on, so the other atoms' shares take in part of that weight.", "The d shell of U is wide enough to take in part of the neighbours' states, so its weight in the filled states can be too high.", "These states are calculated without spin–orbit coupling, which would split Cs 5p.", "The remaining notes are on the crystal's structure and ground state.", "The gap in r²SCAN+U may be too narrow, but a U on Mo or W can also open a gap in a crystal that is really a metal.", "r²SCAN+U can choose the wrong magnetic order, or give one to a crystal that really has none."], "caution": "The crystal's structure or ground state is in some doubt; see the notes after the results.", "structure": {"cell": {"a": 7.897, "c": 18.353}, "sites": [["Cs", "6c", 0, 0, 0.372], ["U", "9d", 0.5, 0, 0.5], ["Mo", "3a", 0, 0, 0], ["O", "18h", 0.1204, 0.8796, 0.9371], ["O", "18h", 0.127, 0.873, 0.1934]], "relaxed_in": "r²SCAN+U (U = 1 eV on uranium and 2.7 eV on Mo)", "starting_structure": "a calculated one from the Alexandria database"}, "values": {"filled_shells": {"Cs 5p": {"electrons_per_atom": 6.0, "centre_eV": -8.14, "lower_mark_eV": -8.2, "upper_mark_eV": -8.0}, "U 6d": {"electrons_per_atom": 1.7, "centre_eV": -4.59, "lower_mark_eV": -5.9, "upper_mark_eV": -3.1}, "U 5f": {"electrons_per_atom": 2.4, "centre_eV": -3.27, "lower_mark_eV": -4.5, "upper_mark_eV": -1.7}, "Mo 4d": {"electrons_per_atom": 3.6, "centre_eV": -3.98, "lower_mark_eV": -6.1, "upper_mark_eV": -0.3}, "O 2p": {"electrons_per_atom": 4.6, "centre_eV": -3.53, "lower_mark_eV": -5.4, "upper_mark_eV": -1.9}}, "shares_within_0.3_eV_of_the_valence_band_top_percent": {"Mo 4d": 46, "O 2p": 37, "U 5f": 10, "U 6d": 5, "the rest": 2}, "shares_within_0.3_eV_of_the_conduction_band_bottom_percent": {"U 5f": 91, "Mo 4d": 6, "O 2p": 2, "the rest": 1}, "shares_of_the_highest_filled_state_percent": {"Mo 4d": 48, "O 2p": 45, "U 6d": 5, "the rest": 2}, "shares_of_the_lowest_empty_state_percent": {"U 5f": 76, "Mo 4d": 15, "O 2p": 8, "the rest": 1}, "other_spins_edge_below_the_valence_band_top_eV": 1.51, "other_spins_edge_above_the_conduction_band_bottom_eV": 0.12, "top_and_bottom_have_opposite_spins": false}, "ground_state": {"method": "r²SCAN+U", "program": "dft", "energy_above_hull_meV_per_atom": 67, "magnetic_order": "ferromagnetic"}, "notes_on_the_results": {"notes": ["The highest energy at which Cs 5p holds most of the states is −8.00 eV, and the next band begins 1.55 eV above that.", "The remaining notes are on the crystal's structure and ground state.", "The electrons with a U may settle in several states, and this is the lowest that a search found in this cell."]}, "run_times": {"this_property": ["r²SCAN+U single point with density of states (18 atoms, 5×5×5 k-mesh, 9×9×9 k-mesh for the density of states, spin-polarised): 79 s on 16 vCPUs (Intel Xeon)."]}}